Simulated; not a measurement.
{"formula": "RbK2HoV2O8", "space_group": "P-3m1", "property": "refractive index and optical absorption", "method": {"name": "r²SCAN by independent particles, moved to HSE06's gap, without excitons, local fields, phonons or spin–orbit coupling", "program": "our DFT code", "known_error": "We have no test with 4f electrons held in the core, and in our tests on 54 other crystals with direct gaps over 1.2 eV, it missed the refractive index measured below the gap by 3% on average."}, "notes": ["The 4f electrons of Ho are held in the core, so every transition from or to them is missing, and the real crystal can absorb light below these onsets.", "The onsets share the error of HSE06's gap. In our tests on 35 oxides of early transition metals to which it gave over 4 eV, HSE06's gap was always wider than the measured one, mostly an edge of absorption, by 1.0 eV on average.", "Coordinates of k are in the reciprocal axes of the conventional cell.", "The remaining notes are on the crystal's structure and ground state.", "Ho is calculated as trivalent, with its 4f electrons held in the core, so their moment and levels are left out. Its PAW file is pslibrary's, regenerated with an added f projector that was set by agreement with VASP.", "The gap in r²SCAN is usually too narrow, but the 4f levels that are left out, above all Pr's and Tb's, can really lie inside a wide gap, and make the real one narrower still."], "structure": {"cell": {"a": 5.922, "c": 7.615}, "sites": [["Rb", "1a", 0, 0, 0], ["K", "2d", "1/3", "2/3", 0.3113], ["Ho", "1b", 0, 0, 0.5], ["V", "2d", "1/3", "2/3", 0.754], ["O", "2d", "1/3", "2/3", 0.9705], ["O", "6i", 0.1751, 0.8249, 0.6737]], "relaxed_in": "r²SCAN", "starting_structure": "a calculated one from the Materials Project"}, "values": {"refractive_index_at_long_wavelengths": 1.82, "electronic_permittivity": 3.33, "refractive_index_at_589_nm": 1.86, "refractive_index_at_589_nm_by_polarisation": {"across c": 1.84, "along c": 1.91}, "birefringence_at_long_wavelengths": 0.065, "birefringence_at_589_nm": 0.069, "abbe_number": 30, "onset_of_direct_absorption_at_1_per_μm_eV": 5.1, "onset_above_band_gap_eV": 0.13, "onset_of_direct_absorption_at_10_per_μm_eV": 5.39, "direct_absorption_at_589_nm_per_μm": 0, "efficiency_of_an_ideal_solar_cell_0.5_μm_thick_by_direct_absorption_percent": 0.0}, "ground_state": {"method": "r²SCAN", "program": "our DFT code", "energy_above_hull_meV_per_atom": 0, "magnetic_order_without_4f_moments": "none"}, "notes_on_the_results": {"notes": ["Every transition is moved up by 1.19 eV, which makes the least direct gap 5.10 eV, as in HSE06. The band gap in HSE06 is 4.98 eV, and without phonons nothing is absorbed between the two.", "The transition across r²SCAN's least direct gap, at a point near k = (0.06, 0, 0.11), is weak: its Kane energy 2|p|²/m is 0.33 eV, as a mean over polarisations (0.17 across c and 0.66 along c). That is summed over the 2 transitions within about 0.03 eV of the lowest. The first transition at that point whose mean Kane energy is 1 eV or more lies 0.34 eV higher.", "Up to 12 eV, the mean ε₂, smoothed by 0.1 eV, has 5 peaks, of which the lowest in energy and the most prominent are 4.0 at 5.7 eV, 4.8 at 7.1 eV, 4.3 at 8.3 eV and 4.6 at 9.4 eV."]}, "run_times": {"this_property": ["Our DFT code, HSE06 single point with band energies (14 atoms, 36 k-points, bands at 4 k-points): 66 s on 16 vCPUs (Intel Xeon).", "Our DFT code, r²SCAN single point with independent-particle optics (14 atoms, 100 k-points, 119 bands, k·p interpolation between the k-points): 81 s on 4 vCPUs (Intel Xeon).", "Our DFT code, r²SCAN single point with independent-particle optics (14 atoms, 100 k-points, 1 k-point for the optics, 42 empty bands): 28 s on 4 vCPUs (Intel Xeon).", "Together these used 25 vCPU-minutes."]}}